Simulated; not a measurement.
{"formula": "CuInSe2", "space_group": "I-42d", "property": "the electronic and static permittivities, Born charges and optical vibrations at Γ", "method": {"name": "the dielectric response, starting from the crystal as relaxed in r²SCAN0", "program": "our DFT code", "as_run": ["Our DFT code calculated the response to a field and the vibrations at Γ by perturbation theory in r²SCAN0, for the relaxed crystal. The force constants come from a coarser k-mesh than usual, and are corrected by the change that r²SCAN shows between the two."], "in_general": "Perturbation theory gives the electronic permittivity and, except in most magnets, the Born charges. Where it can't take the ground state's functional, another stands in. Harmonic vibrations give the ions' part. Against measurements, r²SCAN's electronic permittivity was typically 5% off (HSE06's 2%), at worst 31% high or 66% low, and the top frequency 3%. Across 120 crystals, r²SCAN's static permittivity was typically 4% off below 20, and 21% above. Our DFT code gives the electrons' response and force constants. A repeat uses VASP. Our own scripts take slopes where runs give only forces or Berry phases, impose symmetry and sum rules, find the modes, and apply Gonze and Lee's formulas."}, "notes": ["Our DFT code calculated the response to a field and the vibrations at Γ by perturbation theory in r²SCAN0, for the relaxed crystal. The force constants come from a coarser k-mesh than usual, and are corrected by the change that r²SCAN shows between the two."], "caution": "Some of these results are doubtful; see the notes after them.", "values": {"electronic_permittivity": null, "static_permittivity": null, "refractive_index": null, "birefringence": null, "lowest_optical_vibration_at_Γ_in_cm⁻¹": null, "highest_vibration_at_Γ_without_the_longitudinal_shift_in_cm⁻¹": null, "highest_vibration_at_Γ_with_the_longitudinal_shift_in_cm⁻¹": null}, "structure": {"cell": {"a": 5.794, "c": 11.648}, "sites": [["Cu", "4a", 0, 0, 0], ["In", "4b", 0, 0, 0.5], ["Se", "8d", 0.2279, 0.25, 0.125]], "relaxed_in": "r²SCAN0", "starting_structure": "a measured one from the Crystallography Open Database"}, "notes_on_the_results": {"notes": ["This tool's values are printed only as calculated, and are too unsure to count as results. The response to a field didn't converge with the k-points of our usual mesh, nor with those of a finer one.", "Electronic permittivity ε∞, with the ions held: 7.03 in the plane of a and b and 6.97 along c, with a mean of 7.01. Well below the gap and above the vibrations, the mean gives a refractive index of 2.648, and the birefringence is 0.010, with the lower index for a field along c.", "Born charges in e, as means over directions: Cu +1.02, In +2.86, Se −1.94 (principal values −2.57, −1.74 and −1.51).", "Static permittivity, with the ions free and the cell held: 9.42 in the plane of a and b and 10.2 along c, with a mean of 9.68. Of the 2.67 that the ions add to the mean, 0.84 comes from the vibration at 209 cm⁻¹ (kinetic energy 55% Se and 43% In), 0.57 from that at 177 cm⁻¹ (52% Se and 41% Cu) and 0.55 from that at 175 cm⁻¹ (61% Se and 35% Cu). The lowest vibration that adds 0.1 or more is at 72 cm⁻¹ (39% Cu, 34% In and 28% Se), and adds 0.17. The polar vibrations' mean frequency, weighted by what each adds and taken over inverse squares, is 160 cm⁻¹.", "Optical vibrations at Γ, without the longitudinal shift, in cm⁻¹: 59* (×2), 72*, 78* (×2), 80, 133* (×2), 152, 168, 175* (×2), 177*, 179, 200, 209* (×2), 218* (×2), 218*, 220. Those marked * are infrared-active. The lowest one's kinetic energy is 46% Cu, 32% Se and 22% In, and the highest one's 66% Se and 32% In. With the field that a long polar wave brings, the highest frequency in any direction is 239 cm⁻¹."], "on_the_method": {"caveats": ["This tool's values are printed only as calculated, and are too unsure to count as results."]}}, "run_times": {"this_calculation": ["Our DFT code, r²SCAN0 DFPT Γ-point phonons with their ground state (8 atoms, 32 k-points): 9.1 min on 16 vCPUs (Intel Xeon).", "Our DFT code, r²SCAN DFPT Γ-point phonons with their ground state (8 atoms, 32 k-points): 3.2 min on 4 vCPUs (Intel Xeon).", "Our DFT code, r²SCAN DFPT Γ-point phonons with their ground state (8 atoms, 200 k-points): 3.7 min on 16 vCPUs (Intel Xeon).", "Our DFT code, r²SCAN0 single point (8 atoms, 75 k-points): 54 s on 16 vCPUs (Intel Xeon).", "Our DFT code, r²SCAN0 DFPT permittivity and Born charges with their ground state, 2 runs (8 atoms): 10 min (75 k-points) and 6.6 h (6×6×6 k-mesh) on 32 vCPUs.", "Together these used 222 vCPU-hours."]}}